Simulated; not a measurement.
{"step": "CH2C(O)CHCC(C)CC* → CHC(O)CHCC(C)CC* + H*", "face": "Ru(10-11)", "about": "Part of a network of reactions for the thermal atomic layer deposition of Ru on itself. The slab was cut from the crystal at rev-vdW-DF2's lattice (a = 2.711, c = 4.276 Å), and is 6.5 Å thick, with its lowest 50% of atoms held. In rev-vdW-DF2 its surface energy is 10% above that of the lowest face that was tried, (0001). In rev-vdW-DF2's tests of this slab with Cl, CO and an adatom, a finer k-mesh than the energies' moved an energy of adsorption by up to 0.02 eV (1.0%), a wider cell (where the site was the same) by 0.008 eV (0.4%), and more held layers by 0.09 eV (4.8%), where the percentages are of those energies' mean size.", "method": "Plane-wave PAW DFT in our DFT code. rev-vdW-DF2 made the structures and vibrations, from starts that learned potentials proposed, and r²SCAN+rVV10, optB88-vdW and RPBE are single points on those structures. optB88-vdW is close kin to rev-vdW-DF2, so their agreement shows little, and RPBE has no dispersion, so it binds large fragments too weakly. A star marks what is adsorbed. Each fragment is alone in its cell on a clean face, where a film that grows is crowded and rough. Energies are electronic, with no zero-point energy unless they say so. The slab is Ru56, with its lowest 28 atoms held, in a cell of 0.93 nm² by 22.5 Å, with a dipole correction. Its k-mesh is 2×2 shifted for structures and 3×3 for energies, which are extrapolated from a Gaussian smearing of 0.2 eV. Each energy had a search for lower electronic states. rev-vdW-DF2's also tested for a magnet, and the other methods have spin only where it found one. Wavenumbers are with the slab held still, so by the reduced mass the stretch of a bond to one of its atoms is too low, by up to about half where that atom is much the lighter. Reactants and products are each at their lowest found, and apart, from runs that aren't among those timed here. Atoms count as bonded within 1.22 times the sum of their covalent radii plus 0.1 Å, and hollows of different stacking aren't told apart.", "search": "The learned potential PET-MAD began 18 scans and 40 guesses with the bonds half made, and refined the lowest, which it also tried at 24 other places. Another learned potential climbed from 32 copies of the lowest tops. DFT tried 2 of the lowest paths, and a lower one may exist. Moves between sites and conformers are taken to be faster than the step. One calculator jumped between all these structures, which is the likely cause of any warning on its trajectory's energy.", "known_errors": ["Against 15 barriers of small molecules on Ru, Rh, Ir and NiAl, derived from measurements (three are those of functionals that match molecular beams, one of them RPBE), the mean absolute error was 0.41 eV (46% of the mean size) in rev-vdW-DF2, 0.50 (55%) in r²SCAN+rVV10, 0.35 (39%) in optB88-vdW and 0.16 (18%) in RPBE. On average rev-vdW-DF2 put the 7 from the gas 0.56 eV (77%) too low, the 5 splittings on the surface 0.29 eV (31%) too low and the 3 recombinations 0.28 eV (22%) too high. In rev-vdW-DF2, 29 differences between them of over 0.2 eV (0.87 on average) were 58% off, and 86% had the right sign. So rev-vdW-DF2 missed our pass mark (0.2 eV and 25%, with differences under 50% off and 85% right in sign). RPBE met it. Trends between faces are barely tested. No measured case had a halogen, a precursor or a large ligand, or was on Mo or a silicide.", "A random 162 steps were searched again on PET-MAD alone, about three times as hard and from another seed. In rev-vdW-DF2 its top was over 0.1 eV lower (about 14% of a typical barrier) in 24, and that much higher in 11. Only 10 of the lower ones were converged saddles that lead to the products, and those were at most 0.5 eV lower.", "As a test of the program alone, VASP made r²SCAN+rVV10 single points on the same structures for 1099 steps of smaller fragments without spin. Its barriers differed from our DFT code's by a mean 0.004 eV (0.6% of their mean size), and by at most 0.03."], "outcome": "The top is a saddle that was converged on DFT's forces, with a negative curvature along its mode. DFT relaxations from its two sides gave the structures before and after it. Those could stop at 0.05 eV/Å, so either may be a shelf and no true minimum.", "top_above_the_reactants_eV": {"rev-vdW-DF2": 0.56, "r²SCAN+rVV10": 0.54, "optB88-vdW": 0.67, "RPBE": 0.62, "range": "0.13 eV, 22% of their mean size (0.13 eV without RPBE)"}, "reaction_energy_eV": {"rev-vdW-DF2": -0.1, "r²SCAN+rVV10": -0.19, "optB88-vdW": -0.01, "RPBE": -0.04, "range": "0.18 eV, of values near zero (0.18 eV without RPBE)", "signs": "too near zero to tell"}, "rates": {"about": "By transition-state theory, at kT/h over the highest in free energy of the top and the two sides, with no tunnelling, diffusion or count of equivalent paths. Where two fragments meet, a constant is per site, and is to be multiplied by both coverages. The adsorbate's atoms vibrate harmonically on a rigid slab, with imaginary modes and those under 50 cm⁻¹ raised to that, which understates the entropy of what is loosely bound.", "°C": [200, 300, 400], "forward": {"rev-vdW-DF2_zero_point_change_to_the_top_eV": -0.15, "rev-vdW-DF2_prefactor_over_the_top_at_300_°C_per_s": "5.9e+12", "log10_rate_constant_per_s": {"rev-vdW-DF2": [8.4, 9.2, 9.8], "r²SCAN+rVV10": [8.6, 9.3, 9.9], "optB88-vdW": [7.2, 8.2, 9.0], "RPBE": [7.7, 8.6, 9.3], "range": [1.4, 1.1, 0.9], "range_without_RPBE": [1.4, 1.1, 0.9]}}, "backward": {"rev-vdW-DF2_zero_point_change_to_the_top_eV": -0.03, "rev-vdW-DF2_prefactor_over_the_top_at_300_°C_per_s": "1.1e+13", "log10_rate_constant_per_s": {"rev-vdW-DF2": [6.2, 7.5, 8.3], "r²SCAN+rVV10": [5.5, 6.9, 7.8], "optB88-vdW": [6.0, 7.3, 8.2], "RPBE": [6.2, 7.4, 8.3], "range": [0.7, 0.6, 0.5], "range_without_RPBE": [0.7, 0.6, 0.5]}}}, "in_rev-vdW-DF2": {"apart": {"CH2C(O)CHCC(C)CC*": "C to 2 Ru (×3); C to 1 Ru (×4); C to 4 Ru; O to 2 Ru", "CHC(O)CHCC(C)CC*": "C to 4 Ru (×2); C to 2 Ru (×3); C to 1 Ru (×3); O to 2 Ru", "H*": "H to 3 Ru"}, "along_the_path": {"before": {"eV_against_the_top_on_the_structures_mesh": -0.4, "parting_C9–H10_Å": 1.13, "bonded": "C to 3 Ru; C to 2 Ru (×3); C to 1 Ru (×3); C to 4 Ru; O to 2 Ru"}, "top": {"eV_against_the_top_on_the_structures_mesh": 0.0, "parting_C9–H10_Å": 1.6, "bonded": "C to 2 Ru (×4); C to 1 Ru (×3); C to 4 Ru; H to 1 Ru; O to 2 Ru"}, "after": {"eV_against_the_top_on_the_structures_mesh": -0.21, "parting_C9–H10_Å": 2.18, "bonded": "C to 2 Ru (×4); C to 1 Ru (×3); C to 4 Ru; H to 2 Ru; O to 2 Ru"}}, "at_the_top": {"bonds_to_the_slab_Å": {"C1–Ru(s)": [2.01, 2.01], "C2–Ru(s)": [2.06, 2.28], "C3–Ru(s)": [2.13], "C4–Ru(s)": [2.02, 2.06, 2.35, 2.35], "C5–Ru(s)": [2.09, 2.25], "C6–Ru(s)": [2.25], "C8–Ru(s)": [2.17], "C9–Ru(s)": [2.07, 2.17], "H10–Ru(s)": [1.73], "O12–Ru(s)": [2.1, 2.19]}, "own_bonds_Å": {"C1–C2": 1.37, "C2–C3": 1.46, "C3–C4": 1.46, "C3–C5": 1.46, "C5–C6": 1.43, "C6–C8": 1.46, "C8–C9": 1.43, "C8–O12": 1.36}, "bader_charge_e": -2.15, "bader_charges_e": {"C1": -0.37, "C2": -0.29, "C3": -0.02, "C4": -0.5, "C5": -0.23, "C6": -0.09, "C8": 0.49, "C9": -0.27, "O12": -1.01}, "work_function_eV": {"clean": 5.2, "with_it": 4.75}, "d_band_centre_of_the_bonded_atoms_when_clean_eV": -1.38, "largest_move_of_a_slab_atom_Å": 0.28, "wavenumbers_cm-1": "956i 174 200 241 282 290 349 357 370 387 421 441 471 495 515 531 569 586 630 639 685 766 784 846 874 1033 1055 1108 1175 1214 1302 1352 1374 1586 3042 3047", "structure_Å": "C1 0.00 0.00 1.11; C2 -0.08 -1.30 1.55; C3 0.76 -2.48 1.73; C4 0.05 -3.50 0.96; C5 2.22 -2.40 1.66; C6 3.05 -1.40 2.24; H7 2.74 -0.69 3.02; C8 4.45 -1.57 1.87; C9 5.23 -0.41 1.59; H10 6.72 -0.92 1.27; H11 5.31 0.42 2.30; O12 4.87 -2.83 1.54; Ru(s) 1.23 0.88 -0.21; Ru(s) -1.40 0.98 0.05; Ru(s) 1.19 -1.85 -0.26; Ru(s) -1.45 -1.89 0.13; Ru(s) 1.18 -4.65 -0.27; Ru(s) -1.44 -4.63 0.08; Ru(s) 3.36 -3.32 0.17; Ru(s) 3.52 -0.47 0.25; Ru(s) 6.12 -0.47 -0.28; Ru(s) 6.05 -3.22 -0.25"}}, "run_times": ["a search for a fragment's poses with the learned potential PET-MAD (68 atoms): 570 s on 16 vCPUs (AMD EPYC).", "a search for a step's saddles with the learned potential PET-MAD (68 atoms): 747 s on 16 vCPUs (AMD EPYC).", "rev-vdW-DF2 search for a saddle and its ends in our DFT code, with the learned potential PET-MAD choosing the steps (68 atoms): 731 s on 16 vCPUs (Intel Xeon).", "rev-vdW-DF2 relaxation of a slab in our DFT code (56 atoms): 27 s on 16 vCPUs (AMD EPYC).", "rev-vdW-DF2 single point on a slab in our DFT code, with a search for lower electronic states, 3 runs (56 to 68 atoms): 19 to 218 s each on 16 vCPUs (AMD EPYC).", "r²SCAN+rVV10 single point on a slab in our DFT code, with a search for lower electronic states, 2 runs (56 to 68 atoms): 134 to 298 s each on 16 vCPUs (AMD EPYC, Intel Xeon).", "optB88-vdW single point on a slab in our DFT code, with a search for lower electronic states, 2 runs (56 to 68 atoms): 45 to 82 s each on 16 vCPUs (AMD EPYC, Intel Xeon).", "RPBE single point on a slab in our DFT code, with a search for lower electronic states, 2 runs (56 to 68 atoms): 38 to 65 s each on 16 vCPUs (AMD EPYC, Intel Xeon).", "searches for saddles and their ends with a learned potential, and not DFT (68 atoms): 18 s on one shared H100.", "rev-vdW-DF2 force constants of an adsorbate by finite differences in our DFT code, 2 runs (68 atoms): 557 to 706 s each on 16 vCPUs (Intel Xeon)."]}